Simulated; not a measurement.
{"formula": "LiVO2(TeO3)", "space_group": "P2_12_12_1", "property": "point defect", "of": {"defect": "Te on V's site"}, "method": {"name": "r²SCAN supercell at one k-point, searched from several starting structures in PBEsol, relaxed in VASP, given its energies by single points in our DFT code, corrected for its size, and set against HSE06's band edges", "program": "VASP 6.6.1 for the supercells' structures, with our DFT code for their energies, our DFT code for the band edges and the permittivity, and pydefect 0.10.1 for the correction", "known_error": "This sort of defect wasn't checked systematically, but donors' levels deeper than 0.1 eV were 0.4 eV from measured ones on average, and anion vacancies' 0.6 eV; formation energies were 0.5 eV off for Schottky and Frenkel pairs, nearly all in halides, and a like calculation of neutral oxygen vacancies was 0.8 eV off. All those tests but the oxygen vacancies' had VASP's energies for the supercells, and not our DFT code's. The cells weren't relaxed again in our DFT code, which would usually change the energies only slightly. A capture's relaxation and emission peak are more sensitive to that."}, "notes": ["Charges from +1 to −1 were calculated, in a supercell of 64 atoms whose images lie 9.8 Å apart. There, at one mean-value k-point, away from Γ, VASP relaxed eleven defect structures with PBEsol, and then, with r²SCAN, the best at each charge that the defect held. A relaxation stops, often at its first step in the second functional, once it is predicted to gain under 4 meV more in the first or 8 meV in the second, and that gain is counted. One that runs out of steps may have up to 50 meV left. The size correction (after Kumagai and Oba) uses a static permittivity of 11 to 21 by axis.", "Only the nearest neighbours are listed, so longer bonds may be left out. In such a compound of V, HSE06's gap may be too wide as well as too narrow, and the levels' depths err with it. The edges' error also passes into the formation energies of charged states, and of those with a shallow or localised carrier.", "The remaining notes are on the crystal's structure and ground state.", "In a chromate or an alkali metal's vanadate, the gap in r²SCAN can be too wide, as four were by 15 to 23% in our tests."], "caution": "The crystal's structure or ground state is in some doubt; see the notes after the results.", "structure": {"cell": {"a": 5.132, "b": 8.331, "c": 9.577}, "sites": [["Li", "4a", 0.037, 0.1195, 0.0262], ["V", "4a", 0.0419, 0.4767, 0.1482], ["Te", "4a", 0.037, 0.1845, 0.6466], ["O", "4a", 0.1589, 0.508, 0.3094], ["O", "4a", 0.1647, 0.0238, 0.5312], ["O", "4a", 0.1843, 0.6758, 0.0811], ["O", "4a", 0.2156, 0.1006, 0.8077], ["O", "4a", 0.2124, 0.3244, 0.0897]], "relaxed_in": "r²SCAN", "starting_structure": "a calculated one from the Materials Project"}, "values": {"host_band_gap_eV": 4.02, "stable_charges": [1, -1], "transition_levels": [{"charges": "+1/-1", "above_valence_band_eV": 2.13, "below_conduction_band_eV": 1.88}], "formation_energy_with_fermi_level_at_valence_band_top_eV": {"+1": -1.02, "0": 1.42, "-1": 3.25}, "formation_energy_with_fermi_level_in_mid_gap_eV": 0.99, "growth_for_these_energies": {"favours_the_defect": "most", "chemical_potentials_from_elements_at_0_K_eV": {"Te": -0.97, "V": -6.12}, "in_equilibrium_with": ["O₂ gas at 1000 K and 1 bar", "solid TeO₂ from the Materials Project", "solid Li₃VO₄ from the Materials Project"]}, "opposite_growth": {"chemical_potentials_from_elements_at_0_K_eV": {"Te": 0.0, "V": -4.85}, "in_equilibrium_with": ["solid LiV₂O₅ from the Materials Project"], "adds_to_formation_energy_eV": 0.3}, "capture_of_a_carrier": {"charge_before": 0, "captures": "electron", "zero_phonon_line_eV": 2.19, "relaxation_energy_eV": 1.25, "mean_phonon_energy_meV": 59, "huang_rhys_factor": 21.3, "classical_barrier_to_nonradiative_capture_eV": 0.18, "emission_peak_if_radiative_eV": 0.94, "emission_width_at_300_K_eV": 0.71}}, "ground_state": {"method": "r²SCAN", "program": "our DFT code", "energy_above_hull_meV_per_atom": 0, "magnetic_order": "none"}, "notes_on_the_results": {"notes": ["Aligned by the mean electrostatic potential, HSE06's valence-band top lies 0.52 eV below r²SCAN's, and its conduction-band bottom 0.55 eV above r²SCAN's, whose gap is 2.95 eV with the supercell's settings. These values leave out spin–orbit coupling, which hardly changes the ground state's gap. Unless it is said below, a deep level stays put while those edges move, so its depth changes by that edge's shift.", "The formation energies and levels are from single points in our DFT code with r²SCAN, at the same k-point, on the structures that VASP relaxed: the perfect cell's and the defect's at charges of +1, 0 and −1. The elements' energies are our DFT code's too, as the chemical potentials are. The structures, the spins, the orbitals that decide which states count and the relaxation that follows a capture are VASP's. So are r²SCAN's own gap and band edges above, and the energy by which the perfect crystal traps a carrier, which therefore compares only roughly with the energies here.", "The level (+1/−1) takes more than one electron at once (negative U), and there the charge 0 lies 0.31 eV higher.", "At a charge of +1, it has 5 O at 1.81 to 1.99 Å, where V had 5 O at 1.64 to 2.06 Å. At a charge of −1, it has 5 O at 1.85 to 2.15 Å, where V had 5 O at 1.64 to 2.06 Å, and lies 0.4 Å off the site.", "At a charge of 0 the defect can capture an electron from the conduction-band bottom, which frees 2.19 eV. The atoms then move, by 3.2 amu^½ Å in mass-weighted distance, and give 1.25 eV to phonons, so the emission peaks at 0.94 eV. Of that relaxation, 0.35 eV is the correction for the cell's size, mostly for the ions' polarisation beyond it. The motion and its forces are only those within the cell. By the forces that set off that motion, the phonons' mean energy is 59 meV, and so the Huang–Rhys factor is 21. That makes the band 0.64 eV wide at half its height in the cold, and 0.71 eV at 300 K. The two states' parabolas cross 0.18 eV up, which is the classical barrier to capture without light. Any error in HSE06's gap passes into these energies. This capture is at the level (0/−1), 1.83 eV above the valence-band top and 2.19 eV below the conduction-band bottom. That isn't among the levels above, since the state at a charge of 0 misses being stable by 0.31 eV where it comes nearest. In that state, with one unpaired electron and 85% of the atoms' spin on one Te and four O, it has 5 O at 1.83 to 2.10 Å, where V had 5 O at 1.64 to 2.06 Å. Stiff modes rule the phonons' mean energy, so the Huang–Rhys factor is a lower bound. The electron is taken from its band's edge, though by this method it first traps itself in this crystal, by 1.10 eV, which would lower the zero-phonon line by as much. In our tests in GaN, this method's emission peaks were 0.15 to 0.9 eV too low.", "O₂ is taken as no richer than at 1000 K and 1 bar, and all else is at 0 K. With the Fermi level less than 1.02 eV above the valence-band top, or less than 0.77 eV below the conduction-band bottom, its energy is below zero, so it would form until it had pushed the Fermi level back.", "The remaining notes are on the crystal's structure and ground state.", "Learned potentials relaxed some other structures of this formula and put them higher, and DFT didn't calculate them, so one may still be lower."]}, "run_times": {"this_property": ["Our DFT code, r²SCAN single point (32 atoms, 24 k-points): 14 s on 4 vCPUs (Intel Xeon).", "Our DFT code, HSE06 single point (32 atoms, 45 k-points): 3.2 min on 16 vCPUs (Intel Xeon).", "Our DFT code, r²SCAN single point with band energies (32 atoms, 54 k-points, bands at 4 k-points): 7 s on 16 vCPUs (AMD EPYC).", "Our DFT code, r²SCAN DFPT Γ-point phonons, permittivity and Born charges with their ground state (32 atoms, 24 k-points, further k-points of its own for the field's response): 2.3 min on 16 vCPUs (Intel Xeon).", "pydefect, finite-size charge corrections, 12 runs: 2 to 4 s each on 4 vCPUs (AMD EPYC), summing to 32 s.", "Our DFT code, r²SCAN single point, 4 runs (64 atoms, 1 k-point): from 13 s (charged cell) to 44 s (spin-polarised) on 4 vCPUs (Intel Xeon), summing to 86 s.", "Its runs, timed or not, include those on the perfect crystal, and any on an element, but not those behind its hull of competing phases."]}}